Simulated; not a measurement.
{"formula": "BaRuCl6", "space_group": "C2/c", "property": "lattice thermal conductivity", "of": {"temperature_K": 300}, "method": {"name": "the phonons' Boltzmann equation with three-phonon, four-phonon and isotope scattering but none by spins, and wave-like tunnelling between branches, on forces from r²SCAN+rVV10", "program": "The DFT code, phono3py 4.13 and FourPhonon 1.3, with our own scripts for the force constants", "known_error": "In our test of r²SCAN near 300 K on 44 crystals that are bonded in three dimensions, it lay typically 13% above single crystals' measured values and 50% above polycrystals', and one in ten was off by a factor of 2. None of those was a metal or a magnet, or held hydrogen."}, "notes": ["The crystal is taken as perfectly ordered, and any mixing of its elements on one kind of site, as in a solid solution, would usually lower the conductivity, and greatly if their masses differ widely.", "The conductivity is a mean over directions, for the perfect lattice as it is at 0 K, whether or not that survives to this temperature.", "The force constants were fitted to the forces in 46 randomly displaced supercells, with Born charges found by perturbation theory with PBEsol+U, on the crystal as relaxed in that, with a U of 3.5 eV on Ru.", "The forces are those of the antiferromagnetic state that was calculated, at 0 K. Heat that the spins carry is left out, and so is their scattering of phonons. That scattering would lower the lattice's part, above all where the spins are disordered. In our test at 300 K, MnF₂, MnO and MnTe, and NiO and Fe₂O₃ with a U, came out at 0.7 to 1.4 times their measured conductivities, but Cr₂O₃ at 3.4 times.", "The strongest bonds set the cubic forces' share, which says little of a loosely held atom.", "The carriers' medians are weighted by the heat that each mode carries, and that of the free path needn't be the product of the other two. These medians follow whichever modes still carry the heat, so more scattering can raise them.", "Branches are counted from the lowest at each wavevector.", "The phonons' mesh has 490 wavevectors, and a listed mode's share of the heat is that of all its equivalent wavevectors together. The modes nearest Γ also stand for the longer waves that the mesh misses, so their shares, and those of the lowest frequencies, depend on the mesh.", "Tunnelling between branches is in the conductivity, and is left out of the shares of the heat and of the medians.", "An element's sites are numbered in the order in which the structure lists them.", "The heat capacity and the diffusivity too are the vibrations' alone.", "Wavevectors q are in the reciprocal axes of the conventional cell.", "The remaining notes are on the crystal's structure and ground state.", "Without a U, the gap in r²SCAN+rVV10 of a compound with moments on an open d shell can be several times too narrow.", "r²SCAN+rVV10 can choose the wrong magnetic order, or give one to a crystal that really has none."], "caution": "The crystal's structure or ground state is in some doubt; see the notes after the results.", "structure": {"cell": {"a": 9.469, "b": 8.425, "c": 10.656, "beta": 93.96}, "sites": [["Ba", "4e", 0, 0.5174, 0.25], ["Ru", "4c", 0.25, 0.25, 0], ["Cl", "8f", 0.0246, 0.1795, 0.9282], ["Cl", "8f", 0.186, 0.4802, 0.5075], ["Cl", "8f", 0.1932, 0.2096, 0.2102]], "relaxed_in": "r²SCAN+rVV10", "starting_structure": "a calculated one from the Alexandria database"}, "values": {"conductivity_W_per_m_K": 0.98, "conductivity_by_axis_W_per_m_K": {"a": 1.1, "b": 0.79, "c": 0.99}, "principal_conductivities_W_per_m_K": [0.79, 0.95, 1.2], "isotopically_pure_conductivity_W_per_m_K": 0.98, "conductivity_in_100_nm_grains_W_per_m_K": 0.76, "conductivity_by_axis_within_one_100_nm_grain_W_per_m_K": {"a": 0.93, "b": 0.62, "c": 0.72}, "frequency_below_which_heat_is_carried_in_100_nm_grains_cm-1": {"50%": 30, "90%": 68}, "percent_of_heat_by_the_lowest_three_branches_in_100_nm_grains": 72, "lattice_thermal_diffusivity_mm2_per_s": 0.67, "isochoric_heat_capacity_MJ_per_m3_K": 1.46, "heat_carriers": {"median_free_path_nm": 22, "median_speed_km_per_s": 1.8, "median_lifetime_ps": 12, "percent_of_heat_capacity_that_carries_half_the_heat": 0.65}, "frequency_below_which_heat_is_carried_cm-1": {"50%": 26, "90%": 56}, "percent_of_heat_by_frequency_cm-1": {"0 to 10": 6, "10 to 20": 26, "20 to 30": 27, "30 to 40": 19, "40 to 50": 10, "50 to 60": 3, "60 to 70": 2, "70 to 80": 2, "80 to 90": 1, "over 90": 4}, "percent_of_heat_by_branch": {"1": 27, "2": 27, "3": 25, "4": 6, "5": 5, "6": 1, "7 to 48": 10}, "modes_that_carry_the_most_heat": [{"branch": 3, "at": "q = (0, 0, 1/5)", "equivalent_wavevectors": 2, "frequency_cm-1": 22, "speed_km_per_s": 3.4, "lifetime_ps": 35, "percent_of_heat": 4.0}, {"branch": 3, "at": "q = (0, 1/7, 1/5)", "equivalent_wavevectors": 4, "frequency_cm-1": 26, "speed_km_per_s": 2.9, "lifetime_ps": 21, "percent_of_heat": 2.6}, {"branch": 2, "at": "q = (1/7, 1/7, 0)", "equivalent_wavevectors": 4, "frequency_cm-1": 13, "speed_km_per_s": 2.0, "lifetime_ps": 39, "percent_of_heat": 2.3}, {"branch": 3, "at": "q = (0, 1/7, 0)", "equivalent_wavevectors": 2, "frequency_cm-1": 14, "speed_km_per_s": 2.3, "lifetime_ps": 48, "percent_of_heat": 2.2}, {"branch": 1, "at": "q = (1/7, 0, 0)", "equivalent_wavevectors": 2, "frequency_cm-1": 8, "speed_km_per_s": 2.3, "lifetime_ps": 57, "percent_of_heat": 2.2}, {"branch": 3, "at": "q = (1/7, 0, 0)", "equivalent_wavevectors": 2, "frequency_cm-1": 15, "speed_km_per_s": 2.9, "lifetime_ps": 32, "percent_of_heat": 2.0}, {"branch": 1, "at": "q = (0, 1/7, 0)", "equivalent_wavevectors": 2, "frequency_cm-1": 9, "speed_km_per_s": 1.6, "lifetime_ps": 76, "percent_of_heat": 1.8}, {"branch": 3, "at": "q = (1/7, 1/7, 0)", "equivalent_wavevectors": 4, "frequency_cm-1": 24, "speed_km_per_s": 2.8, "lifetime_ps": 15, "percent_of_heat": 1.7}], "heat_capacity_weighted_anharmonic_linewidth_percent_of_frequency": 3.8, "cubic_forces_at_classical_thermal_displacements_percent_of_harmonic": 19, "four_phonon_percent_of_heat_carrying_phonons_scattering": 15, "tunnelling_percent_of_conductivity": 13}, "ground_state": {"method": "r²SCAN+rVV10", "program": "dft", "energy_above_hull_meV_per_atom": 0, "magnetic_order": "antiferromagnetic"}, "notes_on_the_results": {"notes": ["The direction of the lowest principal value lies along b.", "The conductivity would be 17% higher without four-phonon scattering, and unchanged in the relaxation-time approximation.", "Our own correction for the longest sound waves, which phono3py's mesh samples poorly, gives 13% of the conductivity.", "The grains' walls are taken to scatter every phonon. The conductivity in grains includes 0.13 W/(m K) of tunnelling, which was calculated again with the walls' scattering added to the modes' widths. The values by axis within one grain include tunnelling.", "Tunnelling isn't calculated again for the mean values without four-phonon scattering and with one isotope of each element, but is held at 0.12 W/(m K).", "By the fitted force constants, the lowest optical mode at Γ is 40 cm⁻¹, with 73% of its kinetic energy on Cl (34% on Cl3 and 34% on Cl1) and 27% on Ba; and the lowest mode of the waves that double the cell, at q = (0, 0, 1/2), is 20 cm⁻¹, with 47% of its kinetic energy on Cl (17% on Cl1 and 17% on Cl3), 36% on Ba and 17% on Ru. Under 40 cm⁻¹ the fit can be off by tens of cm⁻¹, and can hide a weak instability. A mode can be low because its atoms are heavy, so these shares needn't show which atom is held most loosely.", "A separate calculation of its harmonic spectrum, by frozen waves, found no imaginary mode at its own wavevectors.", "The remaining notes are on the crystal's structure and ground state.", "The ground state leaves out spin–orbit coupling, which is strong on Ru, and can change or remove the moments, and with them the order and any gap."]}, "run_times": {"this_property": ["Drawing of randomly displaced supercells: 2 s on 4 vCPUs (AMD EPYC).", "r²SCAN+rVV10 single point, 50 runs (spin-polarised): from 67 s (96 atoms, 4 k-points) to 11 min (160 atoms, 2×2×2 k-mesh) on 16 vCPUs, summing to 2.9 h.", "PBEsol+U single point, 2 runs (32 atoms, 12 k-points, spin-polarised): 28 to 45 s each on 4 vCPUs (Intel Xeon).", "PBEsol+U single point (32 atoms, 54 k-points, spin-polarised): 29 s on 16 vCPUs (Intel Xeon).", "PBEsol+U search for the lowest filling of the orbitals (32 atoms, 6 k-points, spin-polarised, light settings): 4.8 min on 4 vCPUs (Intel Xeon).", "PBEsol+U relaxation (32 atoms, 12 k-points, spin-polarised, 7 steps): 37 s on 16 vCPUs (Intel Xeon).", "PBEsol+U single point with band energies, 2 runs (32 atoms, 54 k-points, spin-polarised): 39 s (bands at 5 k-points) and 2.4 min (bands at 58 k-points) on 16 vCPUs (Intel Xeon).", "PBEsol+U DFPT permittivity and Born charges with their ground state (32 atoms, 36 k-points, further k-points of its own for the field's response, spin-polarised): 4.2 min on 16 vCPUs (Intel Xeon).", "phono3py and FourPhonon, phonon Boltzmann transport with three-phonon scattering and randomly sampled four-phonon processes, after a fit of force constants to given forces (16 atoms, 490 three-phonon q-points): 6.8 min on 16 vCPUs (AMD EPYC).", "Together these used 51 vCPU-hours."]}}